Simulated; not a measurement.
{"formula": "In2Cr2TiS6", "space_group": "C2/m", "property": "orbital make-up of the electronic states", "method": {"name": "r²SCAN, with Löwdin's projections of the states", "program": "our DFT code", "known_error": "In our tests on 61 crystals, our DFT code and VASP agreed within 0.05 eV on a centre and 1 point on a share nine times in ten, but another choice of orbitals often changes a share by 10 to 60% of itself, and typically moves a centre by 0.1 eV, or by 0.3 for an early metal's d and 0.7 for a metal's p."}, "notes": ["Our DFT code projects the states on free atoms' orbitals, made orthogonal by Löwdin's method, and our own script averages over energy, so counts and shares are approximate.", "A shell's centre is the mean energy of the middle 80% of its filled states, over all its element's atoms, and its marks are the means around their 10% and 90% points. Its count includes its share of the bonds, so a formally empty shell has one too.", "Energies are from the valence-band top, and states are counted down to −17 eV. A shell may have gaps between its marks, so its centre is a mean and needn't be a level. Weight in a distant band can pull a mark far out, and the centre too.", "The shares of the highest filled and the lowest empty state are means over any states that are degenerate with them. Those within 0.3 eV can differ, since a flatter band nearby can outweigh that state.", "The rest of the states lies in shells that aren't named, such as most elements' outer s, or in no orbital, as between the atoms. Most metals' empty p shells aren't projected on, so their neighbours' counts and shares take in part of that weight.", "These states are calculated without spin–orbit coupling, which would split In 5p.", "The remaining notes are on the crystal's structure and ground state.", "r²SCAN can choose the wrong magnetic order, or give one to a crystal that really has none."], "caution": "The crystal's structure or ground state is in some doubt; see the notes after the results.", "structure": {"cell": {"a": 6.035, "b": 10.507, "c": 7.619, "beta": 105.29}, "sites": [["In", "4g", 0, 0.1633, 0], ["Cr", "4h", 0, 0.3316, 0.5], ["Ti", "2c", 0, 0, 0.5], ["S", "4i", 0.2766, 0, 0.3168], ["S", "8j", 0.2289, 0.1674, 0.6846]], "relaxed_in": "r²SCAN", "starting_structure": "a calculated one from the Alexandria database"}, "values": {"filled_shells": {"In 5s": {"electrons_per_atom": 1.7, "centre_eV": -3.8, "lower_mark_eV": -6.7, "upper_mark_eV": -1.0}, "In 5p": {"electrons_per_atom": 1.0, "centre_eV": null, "lower_mark_eV": null, "upper_mark_eV": -2.3}, "Cr 3d": {"electrons_per_atom": 4.7, "centre_eV": -2.86, "lower_mark_eV": -6.0, "upper_mark_eV": -1.3}, "Ti 3d": {"electrons_per_atom": 2.6, "centre_eV": -3.69, "lower_mark_eV": null, "upper_mark_eV": -1.4}, "S 3p": {"electrons_per_atom": 4.7, "centre_eV": -3.68, "lower_mark_eV": -5.7, "upper_mark_eV": -1.6}}, "shares_within_0.3_eV_of_the_valence_band_top_percent": {"S 3p": 63, "In 5s": 23, "Cr 3d": 5, "Ti 3d": 5, "In 5p": 1, "the rest": 3}, "shares_within_0.3_eV_of_the_conduction_band_bottom_percent": {"Ti 3d": 64, "Cr 3d": 15, "S 3p": 10, "In 5p": 6, "In 5s": 1, "the rest": 5}, "shares_of_the_highest_filled_state_percent": {"S 3p": 67, "In 5s": 25, "Cr 3d": 4, "the rest": 3}, "shares_of_the_lowest_empty_state_percent": {"Ti 3d": 59, "In 5p": 18, "Cr 3d": 9, "S 3p": 6, "the rest": 7}}, "ground_state": {"method": "r²SCAN", "program": "our DFT code", "energy_above_hull_meV_per_atom": 58, "magnetic_order": "antiferromagnetic", "kind_of_order_is_decided_in_this_method": false}, "notes_on_the_results": {"notes": ["Part of In 5p lies far down, among the s bands, which pull its lower mark down to −13.6 eV, and can pull its centre too, which comes out at −6.11 eV, so neither is given as a value.", "Part of Ti 3d lies far down, among the s bands, which pull its lower mark down to −8.6 eV, so that isn't given as a value.", "The remaining notes are on the crystal's structure and ground state.", "In its magnetic order, a distortion strains the crystal by up to 0.2% and shifts atoms by up to 0.01 Å, which is averaged out in the structure that is given.", "Without a U, the gap in r²SCAN of a compound with moments on an open d shell can be several times too narrow."]}, "run_times": {"this_property": ["Our DFT code, r²SCAN single point with density of states (22 atoms, 60 k-points, 480-point k-mesh for the density of states, spin-polarised): 3.6 min on 16 vCPUs (AMD EPYC)."]}}